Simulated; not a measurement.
{"formula": "V8Mo", "space_group": "I4/mmm", "property": "magnetic moments under pressure", "method": {"name": "r²SCAN, from cells of slightly less and more volume with the shape and atoms relaxed, at 0 K", "program": "dft", "known_error": "In our tests of r²SCAN on three strongly magnetic metals, the net moment's fall with pressure was within 12% of the measured one in two of them, but three times too small in YFe₂, and in 29 crystals whose d ln m/d ln V was 1 or more, another meta-GGA found no magnetic order in half, and typically differed by a factor of two in the rest."}, "caution": "The crystal's structure or ground state is in some doubt; see the notes after the results.", "values": {"log_moment_slope_with_log_volume": 16.2, "hydrostatic_bulk_modulus_GPa": 147}, "structure": {"cell": {"a": 9.03, "c": 3.006}, "sites": [["V", "8h", 0.3322, 0.3322, 0], ["V", "8i", 0.3365, 0, 0], ["Mo", "2a", 0, 0, 0]], "relaxed_in": "r²SCAN", "starting_structure": "a calculated one from the Alexandria database"}, "ground_state": {"method": "r²SCAN", "program": "dft", "energy_above_hull_meV_per_atom": 14, "magnetic_order": "antiferromagnetic", "kind_of_order_is_decided_in_this_method": false}, "notes_on_the_results": {"notes": ["With 2% less and more volume (steps of 0.02 in ln V), and the shape and atoms relaxed, in the same magnetic order, the pressure changes by +3.07 and −2.83 GPa, which is a bulk modulus of 147 GPa. Each 1% of volume changes a by 0.32% and c by 0.35%.", "The integral of the spin density's size, which is 0.49 μB per atom, changes by −36.83% when squeezed and by +28.03% when stretched, so d ln m/d ln V is 16.21.", "The remaining notes are on the crystal's structure and ground state.", "The magnetic order is undecided, since the lowest states are too close to rank with confidence. DFT often gives a metal weak moments that the real one lacks, so this one's may not be real.", "In its magnetic order, a distortion strains the crystal by up to 1.0% and shifts atoms by up to 0.01 Å, which is averaged out in the structure that is given."]}, "run_times": {"this_property": ["r²SCAN relaxation in a fixed cell, 11 runs (18 atoms, 384 k-points, spin-polarised): from 1.9 min (2 steps) to 6.3 min (5 steps) on 16 vCPUs (AMD EPYC), summing to 39 min."]}}